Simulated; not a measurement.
{"formula": "SrCuGaGe2", "space_group": "I-4m2", "property": "electric field gradients and quadrupole couplings", "method": {"name": "r²SCAN", "program": "dft", "known_error": "In our tests on 74 crystals, 83 quadrupole couplings of various elements lay typically 10% from the measured ones, and within 25% four times in five, though small ones can be far off."}, "notes": ["The gradients are for atoms at rest. Vzz is the tensor's principal value of largest size. A coupling is the size of eQVzz/h, for the isotope's tabulated quadrupole moment Q (Stone, IAEA, INDC(NDS)-0833, 2021)."], "caution": "Some of these results are doubtful; see the notes after them.", "values": {"sites": {"Sr": {"Vzz_1e21_V_per_m2": 1.53, "asymmetry": 0.0, "isotope": "87Sr", "quadrupole_coupling_size_MHz": 11.3, "highest_NQR_line_MHz": 1.88}, "Cu": {"Vzz_1e21_V_per_m2": -2.07, "asymmetry": 0.0, "Vzz_axis": "along c", "isotope": "63Cu", "quadrupole_coupling_size_MHz": 11.0, "highest_NQR_line_MHz": 5.49}, "Ga": {"Vzz_1e21_V_per_m2": -5.01, "asymmetry": 0.0, "isotope": "69Ga", "quadrupole_coupling_size_MHz": 20.7, "highest_NQR_line_MHz": 10.4}, "Ge": {"Vzz_1e21_V_per_m2": -9.31, "asymmetry": 0.39, "isotope": "73Ge", "quadrupole_coupling_size_MHz": 44.1, "highest_NQR_line_MHz": 7.26}}}, "structure": {"cell": {"a": 4.367, "c": 10.376}, "sites": [["Sr", "2a", 0, 0, 0], ["Cu", "2c", 0, 0.5, 0.25], ["Ga", "2d", 0, 0.5, 0.75], ["Ge", "4e", 0, 0, 0.3784]], "relaxed_in": "r²SCAN", "starting_structure": "a calculated one from the Alexandria database"}, "ground_state": {"method": "r²SCAN", "program": "dft", "energy_above_hull_meV_per_atom": 48, "magnetic_order": "none"}, "notes_on_the_results": {"notes": ["By Löwdin's projections, Cu's d orbitals hold 9.74 electrons, and dxy + dx²−y² − (dxz + dyz)/2 − dz² is 0.00, with z along the axis of Vzz. These counts move charge from anions to cations, so they compare only between sites with like neighbours, and to about 0.03 electron. A positive imbalance makes Vzz more positive, but uneven p orbitals, which aren't counted, often outweigh it.", "At Sr, Ga and Ge, a coarser mesh of k-points may change the gradient by up to a quarter, or by 0.04 × 10²¹ V/m² where it is small."]}, "run_times": {"this_property": ["r²SCAN single point with electric field gradients, 2 runs (5 atoms): 31 s (1,944 k-points) and 56 s (4,000 k-points) on 4 vCPUs (AMD EPYC).", "r²SCAN single point (5 atoms, 864 k-points): 21 s on 4 vCPUs (AMD EPYC).", "Together these used 7.2 vCPU-minutes."]}}